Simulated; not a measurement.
{"formula": "Tb3Si2O6Cl5", "space_group": "C2/m", "property": "elastic stiffness", "method": {"name": "r²SCAN, from the stresses under strains of about 1% with the atoms relaxed, at 0 K", "program": "our DFT code", "known_error": "In our tests of r²SCAN on semiconductors and insulators without moments, the bulk modulus was typically 6% from the measured one (167 crystals), and the shear modulus 4%, mostly too high (57)."}, "notes": ["The constants are the independent ones, in Voigt's notation, with x along a and y in the plane of a and b.", "The first three moduli are a polycrystal's, as Hill's means of Reuss's and Voigt's bounds, and they give the sound speeds and the Debye temperature. The hydrostatic bulk modulus is a single crystal's, in the limit of zero pressure. The minimum conductivity is Cahill's estimate of what vibrations alone would carry in the same solid fully disordered, at high temperature, and isn't the crystal's.", "An elastically stable crystal can still have unstable vibrations.", "With 4f held in the core, any softening from those electrons' order or their response to a strain is left out. In our tests on 19 such crystals of trivalent lanthanides, eight of them elements, the bulk modulus was typically 4% from the measured one.", "The remaining notes are on the crystal's structure and ground state.", "Tb is calculated as trivalent, with its 4f electrons held in the core, so their moment and levels are left out. Its PAW file is pslibrary's, regenerated with an added f projector that was set by agreement with VASP.", "Tb's filled 4f level can really lie above the anions' bands, and narrow the gap greatly.", "The gap in r²SCAN is usually too narrow, unless a real 4f level lies inside it."], "values": {"bulk_modulus_GPa": 58.8, "shear_modulus_GPa": 30.1, "young_modulus_GPa": 77.2, "poisson_ratio": 0.28, "elastically_stable": true, "elastic_constants_GPa": {"C11": 140, "C12": 23.9, "C13": 54.1, "C22": 106, "C23": 10.4, "C33": 121, "C44": 17.0, "C55": 41.9, "C66": 16.7, "C15": -1.5, "C25": -2.6, "C35": 0.5, "C46": 1.1}, "density_g_per_cm3": 4.27, "hydrostatic_bulk_modulus_GPa": 57.0, "bulk_modulus_bounds_GPa": [57.0, 60.5], "shear_modulus_bounds_GPa": [26.5, 33.7], "universal_anisotropy_index": 1.4, "bulk_over_shear_modulus": 1.95, "young_moduli_along_x_y_z_GPa": [113, 102, 101], "linear_compressibilities_along_x_y_z_per_TPa": [3.43, 8.1, 6.01], "longitudinal_sound_speed_km_per_s": 4.81, "transverse_sound_speed_km_per_s": 2.65, "mean_sound_speed_km_per_s": 2.96, "debye_temperature_K": 327, "minimum_lattice_thermal_conductivity_W_per_m_K": 0.78}, "structure": {"cell": {"a": 10.576, "b": 10.418, "c": 11.677, "beta": 103.21}, "sites": [["Tb", "4e", 0.25, 0.25, 0], ["Tb", "8j", 0.1669, 0.2486, 0.6694], ["Si", "8j", 0.0363, 0.1453, 0.144], ["O", "4g", 0, 0.142, 0], ["O", "4i", 0.0479, 0, 0.1935], ["O", "8j", 0.0872, 0.2187, 0.8281], ["O", "8j", 0.1744, 0.2177, 0.1718], ["Cl", "4i", 0.2233, 0, 0.6658], ["Cl", "4i", 0.3133, 0, 0.0029], ["Cl", "4i", 0.3779, 0, 0.3581], ["Cl", "8j", 0.1055, 0.2189, 0.4201]], "relaxed_in": "r²SCAN", "starting_structure": "a calculated one from the Materials Project"}, "ground_state": {"method": "r²SCAN", "program": "our DFT code", "energy_above_hull_meV_per_atom": 0, "magnetic_order_without_4f_moments": "none"}, "run_times": {"this_property": ["Our DFT code, r²SCAN relaxation in a fixed cell for the elastic constants, 9 runs (32 atoms, 36 k-points): from 17 s (2 steps) to 47 s (8 steps) on 16 vCPUs (AMD EPYC), summing to 5.4 min."]}}